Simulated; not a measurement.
{"material": "amorphous Si₀.₉Ti₀.₁O₁.₇₁N₀.₁₉ on 4H-SiC", "family": "amorphous insulators on GaN and silicon carbide", "design": {"channel": "4H-SiC", "host": "Si", "guest": "Ti", "share": 0.1, "nitrogen": 0.1}, "what": "one cell of amorphous Si₀.₉Ti₀.₁O₁.₇₁N₀.₁₉", "formula": "Ti4N8O68Si36", "method": "Quenched from the melt with the learned potential PET-MAD, which also gave the vibrations, and relaxed with its cell in r²SCAN (our DFT code). The gap with vibrations is from one snapshot, so its difference from the gap at rest is noisy. A gap is at Γ. It passes over one filled level for every 20 anions, and up to as many empty ones that are spread over fewer than ten atoms. The optical permittivity is from r²SCAN in VASP.", "check_against_measurements": {"summary": "Barriers for holes were compared with 18 photoemission values from three groups, mostly of simple oxides on GaN. A change of insulator within one group's values was 0.63 eV off, against 1.03 eV for predicting no change, but among the metal oxides alone it was hardly better than predicting no change. Barriers for electrons failed the same check (1.6 eV off, no better than no change), and oxynitrides, the interface's own dipole and the other properties are unchecked.", "properties": {"barrier for holes": {"bar": "missed, with an error in a change of 0.63 eV, where 0.5 was allowed and predicting no change gives 1.03", "least_change_taken_as_resolved": "0.65 eV"}}, "failed": {"barrier for electrons": "an error in a change of 1.63 eV, against a bar of 0.50 and 1.60 for predicting no change"}}, "caveats": ["The hybrid's gaps of these glasses can miss those of real films by about 2 eV either way. Silica's is 9.9 eV against a measured 8.9 (Afanas'ev and Stesmans, 2000), and MgO's barriers on GaN are 2.3 eV for holes and 0.1 for electrons, against a measured 1.2 and 2.8 (Supardan and colleagues, 2019)."], "caution": "Some of these results are doubtful; see the notes after them.", "quench_ps": 13.8, "partly_crystallised": false, "density_g_cm3": 2.282, "optical_permittivity_zz": 2.402, "gap_ev": {"r2scan": 3.356, "hse06": 4.536, "dielectric_dependent_pbe0": 6.905, "dielectric_dependent_pbe0_with_vibrations": 6.698}, "cations": {"Si": {"anions_around": 3.944, "median_bond_angstrom": 1.626}, "Ti": {"anions_around": 4.75, "median_bond_angstrom": 1.904}}, "largest_force_left_ev_angstrom": 0.049, "structure_from_learned_potential": {"lattice_angstrom": [[12.107, 0.0, 0.0], [0.0, 12.107, 0.0], [0.0, 0.0, 12.107]], "sites_fractional": [["O", 0.6338, 0.6126, 0.892], ["Si", 0.6458, 0.0885, 0.7114], ["N", 0.7308, 0.2275, 0.9649], ["O", 0.8299, 0.3913, 0.8353], ["Si", 0.1875, 0.5555, 0.9588], ["O", 0.7469, 0.0129, 0.0125], ["Ti", 0.7281, 0.7219, 0.9436], ["O", 0.1699, 0.654, 0.8611], ["Si", 0.7156, 0.9306, 0.9134], ["O", 0.8246, 0.5532, 0.6223], ["O", 0.2897, 0.8776, 0.7256], ["Si", 0.8457, 0.4629, 0.9493], ["O", 0.0616, 0.4263, 0.2291], ["Si", 0.4897, 0.8761, 0.9686], ["O", 0.1012, 0.1318, 0.2156], ["O", 0.5905, 0.9298, 0.4602], ["Si", 0.3269, 0.6498, 0.6009], ["Si", 0.3956, 0.5124, 0.4093], ["N", 0.5227, 0.5488, 0.3838], ["Ti", 0.8584, 0.4469, 0.5137], ["O", 0.3901, 0.9995, 0.4924], ["O", 0.1827, 0.2153, 0.9683], ["O", 0.5737, 0.1214, 0.0976], ["O", 0.034, 0.548, 0.7287], ["O", 0.4861, 0.0058, 0.9394], ["Si", 0.0348, 0.89, 0.6811], ["O", 0.4891, 0.861, 0.6467], ["O", 0.1631, 0.3478, 0.406], ["Si", 0.6455, 0.5065, 0.362], ["O", 0.9279, 0.1528, 0.5443], ["O", 0.0443, 0.3022, 0.83], ["Si", 0.0261, 0.0725, 0.1163], ["O", 0.3763, 0.3809, 0.3912], ["O", 0.9262, 0.3667, 0.6478], ["O", 0.7691, 0.1444, 0.1798], ["O", 0.2907, 0.6078, 0.0369], ["O", 0.9294, 0.995, 0.1786], ["Si", 0.5807, 0.9441, 0.3254], ["Si", 0.4725, 0.1195, 0.0095], ["N", 0.2177, 0.4361, 0.9123], ["O", 0.1161, 0.6357, 0.2265], ["Si", 0.218, 0.6764, 0.3007], ["Si", 0.1803, 0.3146, 0.8774], ["O", 0.4326, 0.8102, 0.8677], ["Si", 0.231, 0.0947, 0.9944], ["Si", 0.1827, 0.7715, 0.5223], ["Ti", 0.9, 0.2478, 0.938], ["O", 0.5177, 0.8356, 0.2752], ["O", 0.7567, 0.6929, 0.0888], ["O", 0.5398, 0.063, 0.6353], ["O", 0.2577, 0.2718, 0.775], ["Si", 0.7776, 0.5751, 0.1445], ["O", 0.924, 0.3835, 0.0188], ["O", 0.9664, 0.2707, 0.3658], ["Si", 0.9981, 0.2684, 0.7068], ["Si", 0.9631, 0.1466, 0.4164], ["O", 0.6723, 0.9987, 0.8067], ["O", 0.6989, 0.5474, 0.2454], ["O", 0.9818, 0.4737, 0.4278], ["O", 0.8099, 0.8391, 0.8818], ["Si", 0.8163, 0.0378, 0.245], ["Si", 0.2338, 0.2159, 0.6586], ["O", 0.1025, 0.2334, 0.6328], ["Si", 0.7053, 0.1315, 0.0629], ["Si", 0.0407, 0.5429, 0.1649], ["N", 0.4944, 0.4842, 0.0291], ["N", 0.7354, 0.4372, 0.4367], ["O", 0.4194, 0.8566, 0.0813], ["O", 0.2684, 0.0302, 0.8827], ["O", 0.3481, 0.1162, 0.0607], ["O", 0.7486, 0.0794, 0.6273], ["O", 0.5013, 0.2211, 0.9272], ["O", 0.3172, 0.7603, 0.5219], ["Si", 0.6032, 0.4976, 0.9523], ["Si", 0.4058, 0.8118, 0.7391], ["N", 0.2916, 0.1719, 0.3597], ["O", 0.1463, 0.7298, 0.4041], ["O", 0.865, 0.5825, 0.8884], ["O", 0.1345, 0.0183, 0.0509], ["O", 0.0833, 0.0869, 0.4164], ["Si", 0.6222, 0.2641, 0.8822], ["O", 0.4623, 0.6627, 0.1587], ["Si", 0.4225, 0.786, 0.1954], ["Si", 0.502, 0.9615, 0.5571], ["O", 0.4867, 0.0424, 0.3073], ["Si", 0.1767, 0.0949, 0.3195], ["N", 0.9588, 0.1547, 0.027], ["Si", 0.1015, 0.6587, 0.7484], ["O", 0.1015, 0.9708, 0.7617], ["O", 0.1849, 0.6677, 0.6297], ["O", 0.3016, 0.2707, 0.5594], ["O", 0.3911, 0.68, 0.7109], ["Si", 0.2835, 0.2938, 0.4284], ["O", 0.2996, 0.7694, 0.2473], ["O", 0.3566, 0.539, 0.5405], ["Si", 0.2332, 0.9936, 0.7615], ["O", 0.8649, 0.0748, 0.3634], ["O", 0.0241, 0.7673, 0.734], ["O", 0.0779, 0.559, 0.0383], ["O", 0.9168, 0.1639, 0.7474], ["Ti", 0.8909, 0.5044, 0.7421], ["O", 0.2968, 0.5755, 0.3389], ["O", 0.2581, 0.9846, 0.3139], ["Si", 0.8783, 0.0816, 0.6443], ["O", 0.6156, 0.3971, 0.867], ["O", 0.6362, 0.2116, 0.7591], ["Si", 0.0448, 0.3809, 0.3542], ["O", 0.261, 0.085, 0.669], ["O", 0.1068, 0.8686, 0.567], ["O", 0.9067, 0.5627, 0.171], ["Si", 0.3668, 0.0502, 0.369], ["O", 0.9227, 0.9551, 0.652], ["O", 0.7358, 0.4868, 0.0361], ["Si", 0.4144, 0.5798, 0.069], ["O", 0.7042, 0.9619, 0.2725], ["N", 0.6228, 0.8356, 0.9649]]}, "structure_after_r2scan": {"lattice_angstrom": [[11.773, 0.034, 0.002], [0.034, 12.16, 0.449], [0.002, 0.449, 12.23]], "sites_fractional": [["O", 0.6341, 0.6108, 0.8824], ["Si", 0.6467, 0.098, 0.7108], ["N", 0.7308, 0.2174, 0.9618], ["O", 0.8284, 0.396, 0.84], ["Si", 0.1848, 0.5569, 0.9551], ["O", 0.7688, 0.9984, 0.009], ["Ti", 0.7331, 0.7165, 0.9315], ["O", 0.1682, 0.6551, 0.8507], ["Si", 0.7346, 0.9282, 0.9074], ["O", 0.8205, 0.5572, 0.6141], ["O", 0.2876, 0.8757, 0.7312], ["Si", 0.8506, 0.4645, 0.9487], ["O", 0.0775, 0.4411, 0.2301], ["Si", 0.4939, 0.8713, 0.9587], ["O", 0.1086, 0.1345, 0.217], ["O", 0.5897, 0.9165, 0.4729], ["Si", 0.3263, 0.6543, 0.5995], ["Si", 0.3895, 0.5204, 0.413], ["N", 0.5196, 0.5587, 0.3846], ["Ti", 0.8549, 0.4501, 0.5154], ["O", 0.3908, 0.9991, 0.5067], ["O", 0.1899, 0.2033, 0.9632], ["O", 0.5788, 0.0807, 0.0837], ["O", 0.0322, 0.5526, 0.7229], ["O", 0.4807, 0.0005, 0.9161], ["Si", 0.0317, 0.8989, 0.665], ["O", 0.4943, 0.8524, 0.6622], ["O", 0.1588, 0.3408, 0.4124], ["Si", 0.6396, 0.5035, 0.3618], ["O", 0.9255, 0.1796, 0.5347], ["O", 0.0427, 0.2967, 0.8325], ["Si", 0.0286, 0.0695, 0.1309], ["O", 0.3734, 0.3907, 0.3938], ["O", 0.9239, 0.3722, 0.6528], ["O", 0.7641, 0.1278, 0.1757], ["O", 0.2902, 0.6079, 0.0291], ["O", 0.9359, 0.99, 0.2023], ["Si", 0.5806, 0.933, 0.3382], ["Si", 0.4729, 0.0991, 0.0005], ["N", 0.2047, 0.4339, 0.9205], ["O", 0.1064, 0.6538, 0.2219], ["Si", 0.21, 0.6892, 0.2974], ["Si", 0.1822, 0.314, 0.8798], ["O", 0.4274, 0.7929, 0.8776], ["Si", 0.2279, 0.0786, 0.9982], ["Si", 0.1836, 0.7836, 0.5122], ["Ti", 0.9016, 0.2499, 0.9473], ["O", 0.5179, 0.8305, 0.2825], ["O", 0.7465, 0.6843, 0.0791], ["O", 0.5406, 0.0554, 0.6432], ["O", 0.2627, 0.2875, 0.7747], ["Si", 0.7709, 0.5656, 0.139], ["O", 0.9302, 0.3818, 0.0204], ["O", 0.9641, 0.2774, 0.3408], ["Si", 0.9992, 0.2695, 0.71], ["Si", 0.958, 0.1594, 0.41], ["O", 0.6986, 0.01, 0.8032], ["O", 0.6913, 0.5297, 0.2395], ["O", 0.9782, 0.47, 0.4233], ["O", 0.8262, 0.8333, 0.8776], ["Si", 0.8167, 0.0319, 0.2581], ["Si", 0.2422, 0.2222, 0.6678], ["O", 0.1074, 0.2384, 0.6392], ["Si", 0.7129, 0.1096, 0.0557], ["Si", 0.042, 0.5559, 0.1627], ["N", 0.4983, 0.4887, 0.0373], ["N", 0.7297, 0.4318, 0.442], ["O", 0.4368, 0.8592, 0.0797], ["O", 0.2508, 0.0068, 0.8939], ["O", 0.3501, 0.0896, 0.0598], ["O", 0.743, 0.107, 0.6171], ["O", 0.496, 0.2154, 0.932], ["O", 0.3219, 0.7678, 0.5164], ["Si", 0.6012, 0.4957, 0.9497], ["Si", 0.4018, 0.8014, 0.7489], ["N", 0.2973, 0.1752, 0.3662], ["O", 0.1419, 0.7446, 0.3983], ["O", 0.8681, 0.5848, 0.8822], ["O", 0.1317, 0.0084, 0.0682], ["O", 0.0794, 0.0956, 0.4196], ["Si", 0.6177, 0.2615, 0.8824], ["O", 0.4578, 0.662, 0.161], ["Si", 0.4275, 0.7864, 0.1954], ["Si", 0.5058, 0.9554, 0.57], ["O", 0.49, 0.0365, 0.3173], ["Si", 0.1788, 0.1008, 0.3274], ["N", 0.9585, 0.1524, 0.0381], ["Si", 0.0968, 0.6648, 0.7397], ["O", 0.0958, 0.9724, 0.7485], ["O", 0.1806, 0.6763, 0.6216], ["O", 0.3115, 0.2689, 0.5622], ["O", 0.3831, 0.6751, 0.714], ["Si", 0.2866, 0.2938, 0.4322], ["O", 0.2974, 0.7791, 0.2399], ["O", 0.3537, 0.5451, 0.5429], ["Si", 0.23, 0.9888, 0.7683], ["O", 0.8572, 0.0839, 0.3691], ["O", 0.0165, 0.7731, 0.7186], ["O", 0.0755, 0.5719, 0.0359], ["O", 0.918, 0.1615, 0.7396], ["Ti", 0.8868, 0.5082, 0.7374], ["O", 0.2854, 0.5847, 0.3435], ["O", 0.2578, 0.9876, 0.3325], ["Si", 0.8765, 0.0973, 0.6326], ["O", 0.6084, 0.3953, 0.8719], ["O", 0.6244, 0.2155, 0.7598], ["Si", 0.0454, 0.3847, 0.3497], ["O", 0.2725, 0.0927, 0.6909], ["O", 0.1105, 0.8815, 0.5557], ["O", 0.9031, 0.5593, 0.169], ["Si", 0.3701, 0.0505, 0.3817], ["O", 0.9189, 0.9695, 0.6311], ["O", 0.7368, 0.4819, 0.0327], ["Si", 0.4156, 0.5836, 0.0707], ["O", 0.7099, 0.9483, 0.2907], ["N", 0.6307, 0.8361, 0.946]]}, "notes_on_the_results": {"known_limit": "Against 12 measured cases on GaN and SiC, ten of this method's conduction edges were within about 0.8 eV, as often high as low. MgO's was about 3 eV too low, and that of an oxide of Al and Ti 1.5 eV too high. So a change in the barrier for electrons between insulators was no better than predicting none. "}, "run_times": ["r²SCAN and HSE06 on the channel's crystal in our DFT code (8 atoms): 8 s on 16 vCPUs (Intel Xeon).", "melt, quench and vibrations of the glass with PET-MAD, 6 runs (116 atoms): 2,760 to 3,113 s each on 4 vCPUs (AMD EPYC).", "r²SCAN relaxation of the glass in our DFT code, 6 runs (116 atoms): 142 to 260 s each on 16 vCPUs (AMD EPYC).", "levels of the glass in our DFT code, once with HSE06 and twice with dielectric-dependent PBE0, 6 runs (116 atoms): 180 to 379 s each on 16 vCPUs (AMD EPYC, Intel Xeon).", "melt and quench of the insulator on the channel with PET-MAD, 10 runs (290 atoms): 681 to 2,404 s each on 16 vCPUs (AMD EPYC, Intel Xeon).", "r²SCAN relaxation of the stack in our DFT code, 10 runs (386 atoms): 150 to 489 s each on 16 vCPUs (AMD EPYC, Intel Xeon)."]}